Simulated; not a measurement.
{"material": "amorphous Si₈₉Al₁₁ oxynitride with 56% N", "nominal_atomic_percent": {"Al": 4.37, "N": 33.77, "O": 26.54, "Si": 35.32}, "how_its_cells_were_made": "The learned potential PET-MAD-S 1.6 cooled 6 melts of about 102 atoms (starting temperature 3600 to 4200 K) at 79 to 91 K/ps, with its pressure corrected to DFT's, to 45% of their starting temperature, and then to 300 K in a few ps. VASP, in r²SCAN+rVV10 without spin, then relaxed each glass's atoms and volume at 0 K. Springs kept the hot anions from pairing. So fast a quench leaves more disorder than a real glass has, and the composition may really crystallise or unmix.", "cell": "Number 1 of 6. One cell's values scatter about the glass's.", "atoms_in_the_cell": {"Al": 4, "N": 34, "O": 27, "Si": 36}, "structure": {"method": "A learned potential's quench, last relaxed in r²SCAN+rVV10 by our DFT code.", "cubic_cell_side_angstrom": 10.589, "positions_angstrom": {"Al": [[4.61, 9.03, 9.52], [1.8, 3.89, 9.15], [3.13, 4.55, 1.14], [3.96, 4.66, 4.11]], "N": [[6.26, 7.91, 9.02], [2.16, 0.2, 6.7], [5.56, 5.36, 3.62], [6.89, 10.35, 9.76], [3.24, 1.26, 1.6], [0.68, 2.71, 2.81], [2.67, 6.01, 4.13], [4.92, 4.46, 0.83], [8.85, 1.7, 3.5], [6.91, 3.22, 2.53], [3.76, 7.76, 8.44], [3.57, 4.38, 5.95], [6.86, 1.28, 7.46], [5.2, 6.35, 6.52], [0.9, 4.26, 5.53], [0.24, 5.42, 3.11], [4.66, 10.32, 8.2], [7.61, 8.72, 1.43], [1.17, 7.67, 9.36], [6.51, 0.09, 5.24], [2.05, 6.08, 1.2], [0.44, 10.41, 4.05], [8.43, 6.65, 3.14], [6.26, 8.06, 4.19], [2.58, 3.27, 0.0], [9.15, 8.75, 9.64], [4.89, 1.95, 9.77], [4.77, 9.52, 0.7], [9.01, 4.16, 4.39], [9.32, 4.15, 1.39], [1.4, 2.57, 7.97], [0.5, 5.09, 9.51], [7.08, 3.11, 10.45], [9.94, 6.89, 0.86]], "O": [[2.95, 5.31, 8.34], [8.38, 5.1, 9.41], [7.82, 9.22, 7.36], [10.34, 9.47, 1.52], [9.6, 6.35, 7.68], [6.65, 2.85, 5.19], [0.01, 8.65, 7.15], [9.71, 3.74, 7.49], [6.53, 0.74, 1.61], [8.93, 1.65, 0.96], [0.93, 7.85, 3.24], [2.55, 1.43, 4.23], [4.42, 1.48, 6.19], [2.36, 9.5, 2.13], [9.05, 0.29, 5.84], [0.3, 1.84, 5.69], [3.19, 3.65, 2.85], [0.36, 10.53, 8.75], [5.28, 4.3, 8.5], [7.49, 6.04, 5.55], [2.54, 0.71, 9.56], [4.25, 9.34, 5.7], [7.19, 5.55, 1.13], [9.99, 6.81, 5.23], [8.58, 9.4, 3.76], [4.68, 10.14, 3.28], [1.59, 6.63, 6.75]], "Si": [[1.6, 0.88, 8.24], [9.24, 8.49, 0.76], [7.64, 10.58, 6.54], [9.71, 5.0, 8.54], [3.87, 10.58, 6.74], [4.37, 4.94, 7.31], [8.05, 4.45, 0.25], [1.41, 0.74, 5.18], [8.8, 5.88, 4.62], [6.01, 1.59, 5.97], [5.46, 3.55, 10.03], [3.32, 1.78, 10.52], [9.32, 0.2, 4.23], [3.78, 10.22, 1.92], [2.17, 5.36, 5.59], [0.14, 4.0, 4.0], [9.51, 5.76, 2.08], [9.72, 2.53, 2.07], [7.32, 2.09, 1.24], [6.1, 4.72, 2.08], [7.79, 2.96, 4.0], [0.79, 6.42, 0.01], [0.41, 3.09, 6.71], [5.28, 7.39, 7.82], [5.43, 9.54, 4.57], [0.04, 8.94, 8.78], [0.87, 9.36, 2.73], [6.06, 6.45, 4.89], [5.85, 0.82, 8.81], [7.59, 8.99, 8.96], [2.37, 2.19, 2.78], [10.51, 7.15, 6.66], [2.35, 6.92, 8.34], [6.46, 9.92, 0.8], [7.68, 8.21, 3.12], [1.58, 6.42, 2.87]]}}, "density": {"method": "The volume that VASP's r²SCAN+rVV10 gave after the learned potential's quench.", "known_error": "It was 4% from the measured density (root mean square) in 45 oxide glasses and dense films.", "g_per_cm3": 2.83}, "thermal_conductivity": {"method": "Calculated by the harmonic theory of Allen and Feldman, in r²SCAN+rVV10 without spin, by our plane-wave PAW DFT code. That relaxed the cell's atoms again at its volume, to 0.003 eV/Å, and found its force constants by perturbation theory, at 500 eV and Γ. They were interpolated to 4×4×4 wavevectors, with the long-ranged forces of the Born charges. A mode's diffusivity sums its couplings to the others by the heat flux, and we gave that sum's delta function a Gaussian's standard deviation of 1.7 meV, which is four spacings of the lower half of the modes. The modes have Bose–Einstein statistics, and the structure is frozen at every temperature. Anharmonicity, the long free paths of sound waves, any electrons' heat and a film's interfaces are left out.", "known_error": "It usually reads low, and it failed its check on films. For about 55 bulk oxide glasses at room temperature, it gave a median 0.8 of the measured value, and 0.65 to 1.1 for eight in ten. About a quarter of those were measured as diffusivities, which we multiplied by our own heat capacities. For 19 oxide and nitride films the median was 0.8 too, but that range was 0.5 to 1.6, and it predicted the changes between one laboratory's films no better than assuming none. In–Zn and In–Ga–Zn oxides read 0.45 to 0.75, and no oxide of Hf or Zr could be checked. Other temperatures are nearly unchecked, and the cold values can be much lower still, as Si₃N₄'s was at 100 K.", "cautions": ["Some of these results are doubtful; see the notes after them."], "at_300_k_w_per_m_k": 1.18, "along_x_y_and_z_at_300_k_w_per_m_k": [1.15, 1.04, 1.34], "by_temperature_w_per_m_k": {"100 K": 0.446, "150 K": 0.708, "200 K": 0.91, "250 K": 1.06, "300 K": 1.18, "400 K": 1.34, "500 K": 1.44, "600 K": 1.5}, "notes_on_the_results": {"cautions": ["In this cell, halving or doubling the Gaussian changes the value at 100 K by 14%."]}}, "dielectric_response": {"method": "Perturbation theory in r²SCAN+rVV10 by our DFT code, on a shifted 2×2×2 mesh, with the ions' part from the harmonic modes at Γ. One soft mode can dominate that part in a cell.", "known_error": "These weren't themselves checked against measurements. In 356 oxide cells both constants were a median 2% above those of a method in VASP, whose static constant erred by about 25% against measured oxides. That one was 1.6 to 1.8 times too high for five of nine films with much La or Zr, and only 0.4 to 0.6 of the four highest measured constants, those of Nb₂O₅, SrTa₂O₆, LaLuO₃ and a bismuth borate.", "electronic_dielectric_constant": 3.28, "static_dielectric_constant": 6.52, "mean_born_charges_e": {"Al": 2.55, "N": -2.24, "O": -1.88, "Si": 3.24}}, "run_times": ["r²SCAN+rVV10 relaxation, perturbation theory with a field and Allen–Feldman sums in our DFT code (101 atoms): 343 s on 16 vCPUs (AMD EPYC)."]}